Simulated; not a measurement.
{"formula": "CdSe", "space_group": "F-43m", "property": "relaxed structure and ground state", "method": {"name": "PBEsol", "program": "dft", "in_general": "The crystal is relaxed with density functional theory in a plane-wave PAW code, using PBEsol, a GGA functional, with spin. DFT starts from a learned potential's guess (PET-MAD or PET-OMat) where that lies near the starting structure, and from the starting structure too where the guess goes far. A few collinear magnetic orders are tried wherever a moment survives, and the relaxation keeps the starting symmetry unless such an order lowers it. All this is at 0 K, for perfectly ordered crystals, without zero-point energy, spin–orbit coupling, a Hubbard U or long-range dispersion forces."}, "values": {"volume_Å3_per_atom": 28.12, "density_g_per_cm3": 5.65, "formation_energy_eV_per_atom": -0.572, "band_gap_eV": 0.48, "least_direct_gap_eV": 0.48, "magnetic_order": "none"}, "structure": {"cell": {"a": 6.082}, "sites": [["Cd", "4a", 0, 0, 0], ["Se", "4c", 0.25, 0.25, 0.25]], "relaxed_in": "PBEsol", "starting_structure": "a calculated one from the Materials Project", "before_relaxation": {"space_group": "F-43m", "cell": {"a": 6.141}, "sites": [["Cd", "4a", 0, 0, 0], ["Se", "4c", 0.25, 0.25, 0.25]]}}, "notes_on_the_results": {"notes": ["Relaxed CdSe: space group F-43m, 2 atoms in the primitive cell, 28.12 Å³ per atom, 5.65 g/cm³", "Neighbours: Cd has 4 Se at 2.63 Å [CdSe₄ tetrahedron]. Se has 4 Cd at 2.63 Å.", "Formation energy: −0.572 eV per atom, from hcp Cd (space group P6_3/mmc) and trigonal Se (space group P3_121).", "Magnetism: no moments survive from a start with parallel spins.", "Band gap (PBEsol): 0.48 eV, direct, at Γ."]}, "run_times": {"this_calculation": ["PBEsol single point, 3 runs (2 atoms): from 3 s (9×9×9 k-mesh) to 5 s (12×12×12 k-mesh) on 4 vCPUs (AMD EPYC), summing to 12 s.", "PBEsol relaxation (2 atoms, 7×7×7 k-mesh, 5 steps): 5 s on 4 vCPUs (AMD EPYC).", "PBEsol single point with band energies, 2 runs (2 atoms, 7×7×7 k-mesh): 3 s (bands at 2 k-points) and 4 s (bands at 83 k-points) on 4 vCPUs (AMD EPYC).", "Together these used 96 vCPU-seconds."]}}